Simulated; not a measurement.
{"series": "Ions by the loss of Et from SnEtX, in the gas", "what_changes": "the ligand X", "about": "These values are gathered from the members' own records, and the series may have further members that aren't given here. A pair of members is compared in the methods that have both. The methods disagree on it if two put it in opposite orders, each by more than any stated margin, and it's otherwise too close to tell if one is within that margin. Signs are counted likewise. A percentage is null where the mean size is within the margin. Agreement between methods doesn't show that they're right.", "quantities": [{"quantity": "the threshold at 0 K of dissociative attachment, with the electron on what is lost, in eV", "methods_and_checks": ["A threshold is the least energy that an electron has to bring for the parts at rest, with no barrier or resonance calculated, and a negative one means that the step gives out energy. Single points in PySCF, in a triple-zeta basis with diffuse functions (quadruple zeta for CCSD(T)), on ωB97X-D3(BJ) structures, with a shared spin–orbit shift and, unless the value is vertical, zero-point energy. A member may never have been made. Each ion has the lowest form that any start reached. Other isomers weren't searched for, and may lie lower. Thresholds of attachment aren't checked against measurements."], "members": [{"member": "e⁻ + SnHEt → SnH + C2H5⁻ (X = H)", "ωB97M-V": 2.34, "PBE0-D3(BJ)": 2.43, "r²SCAN-D4": 2.33, "B2GP-PLYP-D3(BJ)": 2.44, "CCSD(T)": 2.36}, {"member": "e⁻ + SnMeEt → SnMe + C2H5⁻ (X = Me)", "ωB97M-V": 2.4, "PBE0-D3(BJ)": 2.47, "r²SCAN-D4": 2.37, "B2GP-PLYP-D3(BJ)": 2.49, "CCSD(T)": 2.42}, {"member": "e⁻ + SnEt2 → SnEt + C2H5⁻ (X = Et)", "ωB97M-V": 2.39, "PBE0-D3(BJ)": 2.46, "r²SCAN-D4": 2.37, "B2GP-PLYP-D3(BJ)": 2.47, "CCSD(T)": 2.42}, {"member": "e⁻ + SnEtCl → SnCl + C2H5⁻ (X = Cl)", "ωB97M-V": 2.39, "PBE0-D3(BJ)": 2.48, "r²SCAN-D4": 2.38, "B2GP-PLYP-D3(BJ)": 2.49, "CCSD(T)": 2.42}], "agreement": {"margin": 0.05, "all methods": {"on_each_member's_sign": {"agree": 4, "disagree": 0}, "on_each_pair's_order": {"agree": 0, "disagree": 0, "too_close_to_tell": 6}}, "PBE0-D3(BJ) against ωB97M-V": {"on_each_member's_sign": {"agree": 4, "disagree": 0}, "on_each_pair's_order": {"agree": 0, "disagree": 0, "too_close_to_tell": 6}, "mean_difference": 0.08, "mean_absolute_difference_as_percent_of_the_mean_size": 3.4, "mean_absolute_difference_in_changes_between_members_as_percent_of_their_mean_size": null}, "r²SCAN-D4 against ωB97M-V": {"on_each_member's_sign": {"agree": 4, "disagree": 0}, "on_each_pair's_order": {"agree": 0, "disagree": 0, "too_close_to_tell": 6}, "mean_difference": -0.0175, "mean_absolute_difference_as_percent_of_the_mean_size": 0.7, "mean_absolute_difference_in_changes_between_members_as_percent_of_their_mean_size": null}, "B2GP-PLYP-D3(BJ) against ωB97M-V": {"on_each_member's_sign": {"agree": 4, "disagree": 0}, "on_each_pair's_order": {"agree": 0, "disagree": 0, "too_close_to_tell": 6}, "mean_difference": 0.0925, "mean_absolute_difference_as_percent_of_the_mean_size": 3.9, "mean_absolute_difference_in_changes_between_members_as_percent_of_their_mean_size": null}, "CCSD(T) against ωB97M-V": {"on_each_member's_sign": {"agree": 4, "disagree": 0}, "on_each_pair's_order": {"agree": 1, "disagree": 0, "too_close_to_tell": 5}, "mean_difference": 0.025, "mean_absolute_difference_as_percent_of_the_mean_size": 1.1, "mean_absolute_difference_in_changes_between_members_as_percent_of_their_mean_size": null}}}, {"quantity": "the threshold at 0 K of dissociative ionisation, in eV", "methods_and_checks": ["A threshold is the least energy that an electron has to bring for the parts at rest, with no barrier or resonance calculated, and a negative one means that the step gives out energy. Single points in PySCF, in a triple-zeta basis with diffuse functions (quadruple zeta for CCSD(T)), on ωB97X-D3(BJ) structures, with a shared spin–orbit shift and, unless the value is vertical, zero-point energy. A member may never have been made. Each ion has the lowest form that any start reached. Other isomers weren't searched for, and may lie lower. The check that follows covers only the members that are marked as within it. On 16 measured thresholds of dissociative ionisation (of halomethanes, three hydrides and three carbonyls), ωB97M-V is off by a mean of 0.25 eV (2.1%), which passes the limit of 3% that was set beforehand, as do its trends."], "members": [{"member": "e⁻ + SnHEt → SnH⁺ + C2H5 + 2 e⁻ (X = H)", "ωB97M-V": 9.37, "PBE0-D3(BJ)": 9.39, "r²SCAN-D4": 9.36, "B2GP-PLYP-D3(BJ)": 9.36, "CCSD(T)": 9.44}, {"member": "e⁻ + SnMeEt → SnMe⁺ + C2H5 + 2 e⁻ (X = Me)", "ωB97M-V": 8.88, "PBE0-D3(BJ)": 8.86, "r²SCAN-D4": 8.81, "B2GP-PLYP-D3(BJ)": 8.87, "CCSD(T)": 8.98}, {"member": "e⁻ + SnEt2 → SnEt⁺ + C2H5 + 2 e⁻ (X = Et)", "ωB97M-V": 8.81, "PBE0-D3(BJ)": 8.78, "r²SCAN-D4": 8.72, "B2GP-PLYP-D3(BJ)": 8.78, "CCSD(T)": 8.9}, {"member": "e⁻ + SnEtCl → SnCl⁺ + C2H5 + 2 e⁻ (X = Cl)", "ωB97M-V": 9.31, "PBE0-D3(BJ)": 9.28, "r²SCAN-D4": 9.18, "B2GP-PLYP-D3(BJ)": 9.28, "CCSD(T)": 9.36}], "agreement": {"margin": 0.05, "all methods": {"on_each_member's_sign": {"agree": 4, "disagree": 0}, "on_each_pair's_order": {"agree": 6, "disagree": 0}}, "PBE0-D3(BJ) against ωB97M-V": {"on_each_member's_sign": {"agree": 4, "disagree": 0}, "on_each_pair's_order": {"agree": 6, "disagree": 0}, "mean_difference": -0.015, "mean_absolute_difference_as_percent_of_the_mean_size": 0.3, "mean_absolute_difference_in_changes_between_members_as_percent_of_their_mean_size": 7.6}, "r²SCAN-D4 against ωB97M-V": {"on_each_member's_sign": {"agree": 4, "disagree": 0}, "on_each_pair's_order": {"agree": 6, "disagree": 0}, "mean_difference": -0.075, "mean_absolute_difference_as_percent_of_the_mean_size": 0.8, "mean_absolute_difference_in_changes_between_members_as_percent_of_their_mean_size": 18.0}, "B2GP-PLYP-D3(BJ) against ωB97M-V": {"on_each_member's_sign": {"agree": 4, "disagree": 0}, "on_each_pair's_order": {"agree": 6, "disagree": 0}, "mean_difference": -0.02, "mean_absolute_difference_as_percent_of_the_mean_size": 0.2, "mean_absolute_difference_in_changes_between_members_as_percent_of_their_mean_size": 3.8}, "CCSD(T) against ωB97M-V": {"on_each_member's_sign": {"agree": 4, "disagree": 0}, "on_each_pair's_order": {"agree": 6, "disagree": 0}, "mean_difference": 0.0775, "mean_absolute_difference_as_percent_of_the_mean_size": 0.9, "mean_absolute_difference_in_changes_between_members_as_percent_of_their_mean_size": 8.1}}}, {"quantity": "the threshold at 0 K of dissociative attachment, with the electron on what remains, in eV", "methods_and_checks": ["A threshold is the least energy that an electron has to bring for the parts at rest, with no barrier or resonance calculated, and a negative one means that the step gives out energy. Single points in PySCF, in a triple-zeta basis with diffuse functions (quadruple zeta for CCSD(T)), on ωB97X-D3(BJ) structures, with a shared spin–orbit shift and, unless the value is vertical, zero-point energy. A member may never have been made. Each ion has the lowest form that any start reached. Other isomers weren't searched for, and may lie lower. Thresholds of attachment aren't checked against measurements."], "members": [{"member": "e⁻ + SnHEt → SnH⁻ + C2H5 (X = H)", "ωB97M-V": 1.02, "PBE0-D3(BJ)": 0.83, "r²SCAN-D4": 0.57, "B2GP-PLYP-D3(BJ)": 1.02, "CCSD(T)": 0.96}, {"member": "e⁻ + SnMeEt → SnMe⁻ + C2H5 (X = Me)", "ωB97M-V": 1.33, "PBE0-D3(BJ)": 1.15, "r²SCAN-D4": 0.9, "B2GP-PLYP-D3(BJ)": 1.31, "CCSD(T)": 1.27}, {"member": "e⁻ + SnEt2 → SnEt⁻ + C2H5 (X = Et)", "ωB97M-V": 1.28, "PBE0-D3(BJ)": 1.09, "r²SCAN-D4": 0.83, "B2GP-PLYP-D3(BJ)": 1.24, "CCSD(T)": 1.22}, {"member": "e⁻ + SnEtCl → SnCl⁻ + C2H5 (X = Cl)", "ωB97M-V": 0.85, "PBE0-D3(BJ)": 0.71, "r²SCAN-D4": 0.49, "B2GP-PLYP-D3(BJ)": 0.85, "CCSD(T)": 0.83}], "agreement": {"margin": 0.05, "all methods": {"on_each_member's_sign": {"agree": 4, "disagree": 0}, "on_each_pair's_order": {"agree": 5, "disagree": 0, "too_close_to_tell": 1}}, "PBE0-D3(BJ) against ωB97M-V": {"on_each_member's_sign": {"agree": 4, "disagree": 0}, "on_each_pair's_order": {"agree": 5, "disagree": 0, "too_close_to_tell": 1}, "mean_difference": -0.175, "mean_absolute_difference_as_percent_of_the_mean_size": 15.6, "mean_absolute_difference_in_changes_between_members_as_percent_of_their_mean_size": 9.4}, "r²SCAN-D4 against ωB97M-V": {"on_each_member's_sign": {"agree": 4, "disagree": 0}, "on_each_pair's_order": {"agree": 5, "disagree": 0, "too_close_to_tell": 1}, "mean_difference": -0.423, "mean_absolute_difference_as_percent_of_the_mean_size": 37.7, "mean_absolute_difference_in_changes_between_members_as_percent_of_their_mean_size": 17.1}, "B2GP-PLYP-D3(BJ) against ωB97M-V": {"on_each_member's_sign": {"agree": 4, "disagree": 0}, "on_each_pair's_order": {"agree": 5, "disagree": 0, "too_close_to_tell": 1}, "mean_difference": -0.015, "mean_absolute_difference_as_percent_of_the_mean_size": 1.3, "mean_absolute_difference_in_changes_between_members_as_percent_of_their_mean_size": 8.2}, "CCSD(T) against ωB97M-V": {"on_each_member's_sign": {"agree": 4, "disagree": 0}, "on_each_pair's_order": {"agree": 5, "disagree": 0, "too_close_to_tell": 1}, "mean_difference": -0.05, "mean_absolute_difference_as_percent_of_the_mean_size": 4.5, "mean_absolute_difference_in_changes_between_members_as_percent_of_their_mean_size": 7.1}}}]}